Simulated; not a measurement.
{"formula": "MoSe2", "space_group": "P6_3/mmc", "property": "point defect", "of": {"defect": "Nb on Mo's site"}, "method": {"name": "DD-RSH-CAM supercell at one k-point, with the atoms relaxed from where r²SCAN+rVV10 left them after a search in PBEsol, and corrected for its size, with r²SCAN+rVV10's changes of energy in a larger supercell of 114 atoms", "program": "VASP 6.6.1, with our DFT code for the band gap and the permittivities, and pydefect 0.10.1 for the correction", "known_error": "Four deep acceptors' levels were 0.4 to 1.2 eV deeper than measured; those tests had no larger supercell and no relaxation in the hybrid."}, "notes": ["Charges from +1 to −1 were calculated, in a supercell of 54 atoms whose images lie 9.9 Å apart. There, at one mean-value k-point, away from Γ, VASP relaxed nine defect structures with PBEsol, and then, with r²SCAN+rVV10, the best at each charge that the defect held. A relaxation stops, often at its first step in the second functional, once it is predicted to gain under 4 meV more in the first or 8 meV in the second, and that gain is counted. One that runs out of steps may have up to 50 meV left. The size correction (after Kumagai and Oba) uses a static permittivity of 6.8 to 16.4 by axis.", "Where Nb has a partly filled d or f shell, its levels are less sure, since its starting structures and spins are r²SCAN's, and a hybrid too can misplace such a shell.", "Only the nearest neighbours are listed, so longer bonds may be left out."], "caution": "Some of these results are doubtful; see the notes after them.", "structure": {"cell": {"a": 3.305, "c": 13.092}, "sites": [["Mo", "2c", "1/3", "2/3", 0.25], ["Se", "4f", "1/3", "2/3", 0.6234]], "relaxed_in": "r²SCAN+rVV10", "starting_structure": "a calculated one from the Materials Project"}, "values": {"host_band_gap_eV": 1.38, "stable_charges": [0, -1], "transition_levels": [{"charges": "0/-1", "above_valence_band_eV": null, "below_conduction_band_eV": null}]}, "ground_state": {"method": "r²SCAN+rVV10", "program": "our DFT code", "energy_above_hull_meV_per_atom": 0, "magnetic_order": "none"}, "notes_on_the_results": {"notes": ["VASP then relaxed the perfect cell and three of the defect's structures in DD-RSH-CAM, on the same lattice but without dispersion forces. The perfect cell's atoms moved by up to 0.03 Å, which gained 0.26 eV, and the defect's structures were given the same moves beforehand. The valence-band top is the perfect cell's highest level, moved by r²SCAN's step from its k-point to the true top. The gap of 1.38 eV is DD-RSH-CAM's by our DFT code on r²SCAN's structure, plus the 0.02 eV by which relaxing widened it at the cell's k-point. DD-RSH-CAM's share of exact exchange falls from 100% at short range to 8% at long range, which is the inverse of the crystal's electronic permittivity, and is half way between at 0.4 Å. Where a band edge is made of d levels whose shell isn't full, DD-RSH-CAM's gap can be far too wide: by 1 to 3 eV in the monoxides from MnO to NiO (Liu et al., 2020, J. Phys.: Condens. Matter 32, 015502). In our tests it is 0.7 eV too wide in TiO₂, whose shell is empty, and in LiCoO₂, whose cobalt has no moment, it is 6.5 eV where HSE06 gives 4.2.", "A carrier is widely spread in the hybrid. In so small a cell its exchange with itself and the size correction then make its level too deep, so that isn't settled. In our tests such acceptors came out 0.15 to 0.35 eV deeper than measured.", "With r²SCAN+rVV10, VASP also relaxed the states that are stable or nearly so in a larger supercell, of 114 atoms whose images lie 14.4 Å apart, and corrected them likewise. That changed their energies by −0.07 eV at +1, −0.06 eV at 0 and −0.06 eV at −1. DD-RSH-CAM wasn't run in that cell, and its energies at those charges are given the same changes.", "As the Fermi level rises through the gap, the defect's charge goes from 0 to −1. (0/−1) isn't settled, and came out 0.23 eV above the valence-band top and 1.15 eV below the conduction-band bottom. No positive state was found to be stable in the gap (though the crossing (+1/0) lies only 0.05 eV inside the valence band).", "Counting from the valence-band top, the study from r²SCAN+rVV10's energies, in HSE06's gap of 1.4 eV, has (0/−1) shallow, about 0.083 eV from the valence-band top by a hydrogen-like model.", "At a charge of 0, with one unpaired electron and 73% of the atoms' spin on six Mo and one Nb, it has 6 Se at 2.55 Å, where Mo had 6 Se at 2.51 Å. At a charge of −1, it has 6 Se at 2.56 Å, where Mo had 6 Se at 2.51 Å.", "The defect's own relaxation in DD-RSH-CAM gained 0.00 eV at +1, 0.00 eV at 0 and 0.00 eV at −1. At a charge of 0 a carrier has a wide orbital, which in so small a cell gains up to 0.14 eV too much by exchange with itself, so it may be bound that much less.", "The following capture's numbers are only for information, and aren't settled, since its level isn't. At a charge of 0 the defect can capture an electron from the conduction-band bottom, which frees 1.15 eV. The atoms then move, by 0.5 amu^½ Å in mass-weighted distance, and give 0.01 eV to phonons, so the emission peaks at 1.14 eV. They relax too little within the cell for the phonons' energy to be told from noise, but by a classical estimate the band is 0.05 eV wide at half its height at 300 K. The two states' parabolas cross 32.6 eV up, which is the classical barrier to capture without light. Any error in DD-RSH-CAM's gap passes into these energies.", "The remaining notes are on the crystal's structure and ground state.", "At its size, the gap in r²SCAN+rVV10 is typically 20 to 40% too narrow, by our tests, and can be under half the real one."]}, "run_times": {"this_property": ["Our DFT code, r²SCAN DFPT permittivity and Born charges with their ground state (6 atoms, 300 k-points, 300-point k-mesh for the density and further k-points of its own for the field's response): 25 s on 16 vCPUs (Intel Xeon).", "Our DFT code, RPA@r²SCAN dielectric matrix at one q-point with its ground state (6 atoms, 9 k-points, 1,112 empty bands, 150 eV screening cutoff): 13 s on 16 vCPUs (Intel Xeon).", "Our DFT code, DD-RSH-CAM single point, 2 runs (6 atoms, 128 k-points): 33 to 66 s each on 16 vCPUs (Intel Xeon).", "Our DFT code, DD-RSH-CAM's screened stand-in single point with band energies (6 atoms, 128 k-points, bands at 3 k-points): 2.2 min on 16 vCPUs (Intel Xeon).", "Our DFT code, r²SCAN single point, 2 runs (6 atoms): 9 s (98 k-points) and 13 s (363 k-points) on 4 vCPUs (Intel Xeon).", "Our DFT code, r²SCAN single point with band energies, 3 runs (6 atoms): from 6 s (243 k-points, bands at 4 k-points) to 12 s (98 k-points, bands at 18 k-points) on 4 vCPUs, summing to 26 s.", "Our DFT code, HSE06 single point with band energies (6 atoms, 128 k-points, bands at 3 k-points): 28 s on 16 vCPUs (AMD EPYC).", "Our DFT code, r²SCAN DFPT Γ-point phonons, permittivity and Born charges with their ground state (6 atoms, 300 k-points, 300-point k-mesh for the density and further k-points of its own for the field's response): 25 s on 16 vCPUs (AMD EPYC).", "pydefect, finite-size charge corrections, 15 runs: 2 to 4 s each on 4 vCPUs (AMD EPYC), summing to 38 s.", "Its runs, timed or not, include those on the perfect crystal, and the semilocal search for the defect's structures."]}}